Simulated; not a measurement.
{"material": "amorphous SiO₂/largely crystalline HfO₂ with an oxide layer of 50% Ce and 50% Ga", "family": "dipole layers between amorphous silica and largely crystalline hafnia", "design": {"dopant": "Ce", "codopant": "Ga", "share": 50}, "added_cations_1e14_per_cm2": {"Ce": 3.63, "Ga": 3.63}, "method": "Learned potentials made this structure. NEP89 quenched the two films, and PET-MAD relaxed them, and then, with every mass set to 25 u, melted the middle of the stack at 5000 K, held it at 3200 K for 4.5 ps, cooled it to 1400 K in 9 ps and then to 100 K, and relaxed it. r²SCAN at 500 eV (PAW, Γ point, dipole correction) then relaxed it for up to 12 steps, towards 0.12 eV/Å. Atoms tagged 0 stayed where the potentials put them, and those tagged 2 moved as one body. The undoped stacks' and crystalline oxides' values were calculated beforehand in the DFT code, with the same PAW files. A threshold shift is the vacuum step of a blank, which is the same stack with a layer of HfO₂, less this stack's.", "check_against_measurements": "This method missed its check: for six elements, differences between mean shifts were 0.32 V off, where 0.25 was allowed and predicting no change gives 0.44. That supports a large change's direction, and not its size. The other quantities are unchecked. No measured shift was compared for Ce. No measured shift was compared for Ga.", "limits": "There is no silicon channel, gate metal or fixed charge, and the layer was put at the interface by hand. The potentials have no explicit long-range electrostatics. PET-MAD's energies favour large dipoles more than r²SCAN's do, so it probably exaggerates differences between layers. The slab's free faces can set its gap. The melt's height is fixed by an assumed volume for each oxide, which the added thickness mostly repeats.", "note": "This is one small glass. Its step scatters from glass to glass by 0.6 to 1.2 V, depending on the layer, so only the mean of many is a prediction. A state's shares are as the DFT code divides it among the atoms, and another division would give other shares.", "zero_of_the_shifts": "The blank only adds HfO₂ to HfO₂, which should shift nothing, yet its vacuum step lies 0.26 ± 0.05 V from that of the stack with no layer, for an unknown cause. So the zero of these shifts is unsure by about that much, and those from the blank were mostly more negative than the measured ones. This layer's mean shift is negative from the blank and positive from the stack with no layer, so the calculation doesn't show which way it moves a threshold.", "threshold_shift_of_all_cells_V": {"mean": -0.253, "standard_error": 0.059, "cells": 126, "mean_from_the_stack_with_no_layer": 0.024}, "r2SCAN": {"vacuum_step_hafnia_less_silica_eV": -1.116, "slab_gap_eV": 1.15, "highest_filled_state_shares": {"Si": 0.0, "O": 0.96, "Hf": 0.04, "Ga": 0.0, "Ce": 0.0}, "lowest_empty_state_shares": {"Si": 0.0, "O": 0.04, "Hf": 0.0, "Ga": 0.0, "Ce": 0.96}, "threshold_shift_V": -0.358, "largest_force_left_eV_per_angstrom": 0.096, "dopants": {"Ce": {"effective_coordination_number": 5.16, "oxygen_bond_angstrom": 2.255, "share_of_its_oxygens_on_Si": 0.37, "share_of_its_oxygens_on_Hf": 0.63}, "Ga": {"effective_coordination_number": 4.1, "oxygen_bond_angstrom": 1.858, "share_of_its_oxygens_on_Si": 0.27, "share_of_its_oxygens_on_Hf": 0.67}}, "Si_O_Si_bridges": 41, "oxygens_on_one_Si": 14, "O_O_bonds": 0}, "structure_from_the_learned_potentials": {"cell_angstrom": [10.5, 10.5, 29.0], "elements": "Si Si O O O O O Si O O Si O O O Si O O O Si O O Si Si O O O O Si O O O O Si O Si O Si O Si O O O O O Si O Si Si Si O O Si Si O O O O O O Si O O O O O Si O Si Si O Si O O O O Hf O Hf Hf Hf O O O O O O Hf Hf Hf O O O Hf Hf Hf O O O O O Hf O O O O Hf Hf O O Hf O Hf O O O Hf Hf O O O Hf Hf O O Hf O Hf Hf O Hf O Hf O O O O O O O O O O O O O Ga O O O O O O Ce O Ce Ga Ce Ga O Ce O O O Ga O O", "tags": "0001110101000000110010010001101100011110110111111000000001011011000101102221221221121121121221121121222211112222121212121211112221221111111122221111111111111111111111", "positions_angstrom": [[7.484, 8.54, 6.209], [7.099, 0.85, 6.198], [1.597, 6.34, 5.867], [3.521, 0.629, 11.558], [6.93, 6.283, 12.079], [8.396, 8.07, 10.063], [4.735, 9.194, 8.876], [3.505, 5.53, 11.131], [6.748, 2.186, 5.332], [1.048, 0.606, 10.658], [2.865, 2.581, 6.334], [6.34, 3.605, 7.442], [8.898, 7.745, 6.256], [1.711, 3.65, 5.898], [1.023, 4.974, 6.509], [5.766, 0.5, 7.098], [8.103, 6.278, 15.435], [7.846, 3.898, 11.952], [5.43, 6.338, 5.973], [4.28, 2.982, 5.694], [8.398, 10.219, 11.686], [6.027, 9.98, 8.348], [9.657, 0.68, 8.028], [10.053, 2.596, 11.428], [5.428, 6.012, 7.588], [2.886, 7.628, 7.824], [1.308, 4.886, 8.111], [2.894, 2.456, 18.712], [10.146, 5.049, 12.592], [9.919, 5.189, 6.317], [6.847, 10.422, 9.674], [2.888, 2.365, 13.556], [6.574, 5.019, 8.225], [10.076, 2.051, 8.823], [5.82, 3.424, 5.901], [1.656, 3.09, 10.053], [8.227, 9.692, 10.192], [6.995, 2.204, 20.005], [0.699, 6.263, 12.296], [6.456, 7.503, 5.543], [7.196, 0.789, 14.507], [8.908, 5.597, 10.256], [7.07, 8.876, 7.758], [0.166, 7.251, 11.09], [7.517, 5.227, 11.016], [6.476, 4.846, 9.823], [9.407, 3.634, 12.448], [3.971, 1.292, 12.975], [2.213, 10.165, 11.299], [3.097, 2.569, 7.934], [2.08, 8.963, 5.738], [1.762, 10.338, 6.568], [2.645, 7.499, 6.219], [8.332, 1.097, 7.218], [2.472, 10.2, 8.012], [7.482, 9.965, 5.398], [10.321, 6.966, 8.268], [2.532, 8.969, 10.235], [4.007, 6.961, 5.53], [9.631, 7.015, 9.861], [2.668, 6.097, 16.643], [2.395, 1.121, 5.814], [9.427, 10.106, 9.179], [3.52, 4.796, 9.657], [0.201, 0.15, 6.898], [9.241, 6.435, 7.146], [7.943, 5.784, 7.838], [0.453, 2.04, 10.225], [3.154, 8.936, 8.746], [1.842, 9.537, 12.733], [2.418, 3.859, 8.877], [5.884, 4.93, 5.245], [5.637, 4.099, 21.738], [5.639, 7.6, 21.732], [8.164, 0.606, 21.932], [0.812, 7.507, 19.347], [8.162, 7.604, 21.929], [4.38, 0.599, 23.316], [10.291, 0.074, 19.723], [9.63, 4.102, 23.327], [2.91, 7.596, 21.922], [3.866, 7.853, 14.841], [1.307, 5.685, 20.012], [0.39, 0.612, 21.734], [4.059, 0.093, 14.108], [2.685, 8.026, 18.453], [4.382, 4.097, 23.321], [5.665, 0.806, 19.593], [1.012, 6.31, 15.721], [5.67, 2.351, 23.695], [0.995, 6.931, 13.727], [0.386, 4.1, 21.744], [9.63, 7.602, 23.316], [8.64, 5.579, 17.257], [0.474, 3.826, 19.528], [3.231, 2.345, 23.75], [9.572, 8.64, 19.553], [8.516, 8.854, 16.681], [0.422, 9.354, 23.678], [1.9, 4.5, 14.733], [1.799, 9.35, 22.211], [0.388, 7.598, 21.734], [2.914, 0.602, 21.925], [3.232, 9.347, 23.736], [10.466, 6.675, 17.686], [8.268, 2.216, 18.251], [5.259, 4.166, 16.867], [5.807, 8.814, 17.341], [8.481, 5.857, 23.749], [9.634, 0.603, 23.319], [5.641, 0.61, 21.736], [1.794, 2.35, 22.224], [1.625, 3.005, 17.813], [5.67, 9.35, 23.683], [9.464, 1.743, 16.518], [7.046, 5.852, 22.221], [10.067, 10.206, 16.305], [8.162, 4.103, 21.941], [5.03, 4.664, 14.824], [3.232, 5.852, 23.747], [4.025, 7.528, 16.922], [7.049, 9.354, 22.219], [5.266, 6.048, 17.316], [5.402, 2.06, 12.825], [7.66, 8.677, 18.493], [9.864, 2.074, 19.675], [4.379, 7.597, 23.311], [1.794, 5.847, 22.223], [8.483, 9.353, 23.747], [2.298, 9.434, 14.657], [0.421, 5.854, 23.695], [7.046, 2.353, 22.226], [1.532, 9.44, 20.105], [8.726, 0.182, 18.406], [4.214, 3.309, 18.386], [0.821, 10.496, 17.949], [10.24, 4.711, 16.062], [4.265, 4.745, 12.361], [7.754, 6.736, 18.586], [2.058, 2.546, 20.122], [8.482, 2.352, 23.755], [5.67, 5.851, 23.688], [0.422, 2.349, 23.698], [2.911, 4.098, 21.938], [1.969, 5.553, 11.61], [7.932, 10.023, 13.375], [3.4, 9.764, 16.576], [6.747, 8.614, 14.007], [5.311, 2.274, 15.69], [1.076, 0.584, 15.186], [9.22, 2.94, 13.896], [0.954, 8.502, 15.883], [0.6, 2.847, 15.403], [3.571, 0.897, 18.826], [6.784, 2.873, 14.168], [2.536, 9.877, 18.272], [5.503, 0.066, 15.951], [3.476, 4.068, 13.895], [6.427, 1.094, 17.78], [5.272, 6.9, 13.246], [7.23, 3.848, 17.049], [9.259, 4.126, 18.579], [6.629, 9.617, 19.995], [8.193, 8.005, 15.059], [9.323, 9.376, 14.398], [4.238, 6.969, 11.354]]}, "structure_after_r2SCAN": {"cell_angstrom": [10.5, 10.5, 29.0], "elements": "Si Si O O O O O Si O O Si O O O Si O O O Si O O Si Si O O O O Si O O O O Si O Si O Si O Si O O O O O Si O Si Si Si O O Si Si O O O O O O Si O O O O O Si O Si Si O Si O O O O Hf O Hf Hf Hf O O O O O O Hf Hf Hf O O O Hf Hf Hf O O O O O Hf O O O O Hf Hf O O Hf O Hf O O O Hf Hf O O O Hf Hf O O Hf O Hf Hf O Hf O Hf O O O O O O O O O O O O O Ga O O O O O O Ce O Ce Ga Ce Ga O Ce O O O Ga O O", "tags": "0001110101000000110010010001101100011110110111111000000001011011000101102221221221121121121221121121222211112222121212121211112221221111111122221111111111111111111111", "positions_angstrom": [[7.484, 8.54, 6.209], [7.099, 0.85, 6.198], [1.597, 6.34, 5.867], [3.492, 0.438, 11.443], [7.095, 6.25, 12.004], [8.396, 8.01, 10.028], [4.735, 9.194, 8.876], [3.519, 5.423, 11.034], [6.748, 2.186, 5.332], [1.013, 0.561, 10.596], [2.865, 2.581, 6.334], [6.34, 3.605, 7.442], [8.898, 7.745, 6.256], [1.711, 3.65, 5.898], [1.023, 4.974, 6.509], [5.766, 0.5, 7.098], [8.305, 5.793, 15.169], [7.921, 3.839, 11.915], [5.43, 6.338, 5.973], [4.28, 2.982, 5.694], [8.437, 10.155, 11.637], [6.027, 9.98, 8.348], [9.657, 0.68, 8.028], [10.158, 2.613, 11.438], [5.428, 6.012, 7.588], [2.886, 7.628, 7.824], [1.308, 4.886, 8.111], [3.032, 1.883, 18.449], [10.192, 5.053, 12.653], [9.919, 5.189, 6.317], [6.861, 10.401, 9.671], [2.98, 2.001, 13.563], [6.574, 5.019, 8.225], [10.076, 2.051, 8.823], [5.82, 3.424, 5.901], [1.704, 3.047, 10.028], [8.237, 9.636, 10.141], [7.127, 1.608, 19.737], [0.784, 6.21, 12.213], [6.456, 7.503, 5.543], [7.321, 0.443, 14.406], [9.007, 5.516, 10.203], [7.07, 8.876, 7.758], [0.153, 7.236, 11.105], [7.62, 5.152, 10.958], [6.521, 4.806, 9.818], [9.47, 3.616, 12.464], [4.017, 0.929, 12.894], [2.131, 10.059, 11.217], [3.097, 2.569, 7.934], [2.08, 8.963, 5.738], [1.762, 10.338, 6.568], [2.645, 7.499, 6.219], [8.332, 1.097, 7.218], [2.472, 10.2, 8.012], [7.482, 9.965, 5.398], [10.321, 6.966, 8.268], [2.454, 8.853, 10.18], [4.007, 6.961, 5.53], [9.656, 6.983, 9.844], [2.783, 5.623, 16.365], [2.395, 1.121, 5.814], [9.428, 10.063, 9.135], [3.584, 4.74, 9.555], [0.201, 0.15, 6.898], [9.241, 6.435, 7.146], [7.943, 5.784, 7.838], [0.484, 2.028, 10.2], [3.154, 8.936, 8.746], [1.722, 9.394, 12.604], [2.424, 3.84, 8.841], [5.884, 4.93, 5.245], [5.801, 3.483, 21.448], [5.803, 6.984, 21.442], [8.328, -0.01, 21.642], [0.939, 6.933, 19.12], [8.326, 6.988, 21.639], [4.544, -0.017, 23.026], [10.415, -0.472, 19.487], [9.794, 3.486, 23.038], [3.074, 6.98, 21.633], [4.016, 7.415, 14.652], [1.445, 5.091, 19.727], [0.554, -0.004, 21.444], [4.094, -0.37, 13.901], [2.814, 7.468, 18.234], [4.546, 3.481, 23.031], [5.808, 0.212, 19.326], [1.101, 5.853, 15.533], [5.834, 1.735, 23.405], [1.303, 6.856, 13.612], [0.55, 3.483, 21.454], [9.794, 6.986, 23.026], [8.758, 5.023, 17.004], [0.595, 3.258, 19.264], [3.395, 1.729, 23.46], [9.706, 8.097, 19.28], [8.591, 8.36, 16.43], [0.586, 8.738, 23.388], [1.885, 4.182, 14.395], [1.963, 8.734, 21.921], [0.552, 6.982, 21.444], [3.078, -0.014, 21.635], [3.396, 8.731, 23.446], [10.573, 6.149, 17.46], [8.396, 1.683, 18.009], [5.352, 3.668, 16.705], [5.882, 8.331, 17.132], [8.645, 5.241, 23.459], [9.798, -0.013, 23.029], [5.805, -0.007, 21.446], [1.958, 1.733, 21.934], [1.801, 2.46, 17.514], [5.834, 8.734, 23.393], [9.593, 1.288, 16.289], [7.21, 5.236, 21.931], [10.157, 9.728, 16.165], [8.326, 3.487, 21.651], [5.121, 4.209, 14.665], [3.396, 5.236, 23.457], [4.151, 7.034, 16.742], [7.213, 8.738, 21.93], [5.385, 5.553, 17.115], [5.45, 1.683, 12.71], [7.811, 8.108, 18.241], [9.973, 1.523, 19.422], [4.543, 6.981, 23.021], [1.958, 5.231, 21.933], [8.647, 8.737, 23.457], [2.274, 8.921, 14.437], [0.585, 5.238, 23.405], [7.21, 1.737, 21.936], [1.662, 8.872, 19.825], [8.893, -0.353, 18.108], [4.349, 2.774, 18.214], [0.969, 10.078, 17.75], [10.422, 4.194, 15.932], [4.238, 4.555, 12.231], [7.877, 6.175, 18.327], [2.16, 1.928, 19.83], [8.646, 1.736, 23.465], [5.834, 5.235, 23.398], [0.586, 1.733, 23.408], [3.075, 3.482, 21.648], [1.958, 5.474, 11.404], [8.039, 9.674, 13.28], [3.47, 9.233, 16.339], [6.821, 8.297, 13.951], [5.357, 1.81, 15.537], [1.169, 0.106, 15.025], [9.251, 2.794, 13.837], [0.997, 8.064, 15.807], [0.74, 2.358, 15.194], [3.733, 0.338, 18.54], [6.857, 2.492, 14.047], [2.629, 9.329, 18.039], [5.57, -0.438, 15.728], [3.53, 3.744, 13.733], [6.573, 0.54, 17.512], [5.364, 6.604, 13.158], [7.335, 3.35, 16.759], [9.357, 3.59, 18.357], [6.809, 9.045, 19.727], [8.342, 7.528, 14.807], [9.449, 8.925, 14.17], [4.284, 6.827, 11.313]]}, "run_times": ["melt and quench of 2 cells with the learned potential PET-MAD, 64 runs (166 atoms): 2,570 to 5,156 s each on 4 vCPUs (AMD EPYC, Intel Xeon).", "r²SCAN relaxation, 128 runs (166 atoms): 388 to 4,850 s each on 16 vCPUs (AMD EPYC, Intel Xeon).", "HSE06 single point, 4 runs (166 atoms): 879 to 1,239 s each on 16 vCPUs (AMD EPYC, Intel Xeon)."]}